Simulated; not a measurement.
{"series": "the step the O vacancy + H₂ → 2 H on its cations, at the O vacancy of amorphous HfO₂ in a stack of La-doped HfO₂/SiO₂ on Si(001), by its depth at interface 2, the first interface of SiO₂ with HfO₂", "what_changes": "its depth, and with it the local bonds and strain, which differ from site to site", "about": "These values are gathered from the members' own records, and the series may have further members that aren't given here. A pair of members is compared in the methods that have both. The methods disagree on it if two put it in opposite orders, each by more than any stated margin, and it's otherwise too close to tell if one is within that margin. Signs are counted likewise. A percentage is null where the mean size is within the margin. Agreement between methods doesn't show that they're right.", "quantities": [{"quantity": "the barrier from the start, in eV", "methods_and_checks": ["Plane-wave PAW DFT, with waves that fade out about a cutoff of 510 eV and end at 561, the one k-point (¼, ¼, ¼) and 0.01 eV of Gaussian smearing. A learned potential proposed each route, and r²SCAN and HSE06 each relaxed its ends and its elastic band, unless a member's note says otherwise. The other hybrids are single points on HSE06's path, and the other functionals on r²SCAN's. Each member has its own lowest route, so the partner atoms can differ, as well as what the series changes. A route has a start and an end. Each is this route's own local minimum, with the reactants or the products side by side, and their lowest form can lie well under it. A site alone was relaxed once from the clean stack's structure, with no search for lower forms. Against 10 measured activation energies of H₂'s reaction with dangling bonds and of the H's loss, with zero-point terms, HSE06 was 0.35 eV off on average (16% of their size). That missed our marks, but beat predicting no change between like cases. The others' mean misses were: HISS 0.36 eV (17%), r²SCAN 0.39 eV (18%). At the Si and Ge of a channel, its barriers counted from H₂ in the gas were on average 0.33 eV too low (21%), and its energies to free an H atom 0.48 eV too high (18%). Some of the measured barriers count from H₂ dissolved in the oxide, which could move that first error by 0.1 eV (6%) either way. Those are all in Si, SiGe, SiC or SiO₂, and no other material's, passivant's or step's energy was checked."], "members": [{"member": "at a depth of 0.2 Å (O176, which was bonded to two La and one Si)", "note": "In HSE06 and r²SCAN the step between the relaxed ends differs from its name, as Si213–H288 also forms. The two paths differ in whether O166–La245 changes, so some of the functionals' spread may come from that.", "HSE06": 0.29, "r²SCAN+rVV10": 0.27}, {"member": "at a depth of 1.0 Å (O231, which was bonded to two Hf and one Si)", "HSE06": 0.5, "HISS": 0.59, "r²SCAN": 0.44, "r²SCAN+rVV10": 0.43}, {"member": "at a depth of 4.8 Å (O229, which was bonded to three Hf)", "note": "In r²SCAN another route's start, with the reactants placed otherwise, lies 0.14 eV under this one's, so the barrier from there is that much higher.", "HSE06": 0.27, "HISS": 0.34, "r²SCAN+rVV10": 0.2, "RPBE": 0.24}]}, {"quantity": "the reverse barrier, in eV", "methods_and_checks": ["Plane-wave PAW DFT, with waves that fade out about a cutoff of 510 eV and end at 561, the one k-point (¼, ¼, ¼) and 0.01 eV of Gaussian smearing. A learned potential proposed each route, and r²SCAN and HSE06 each relaxed its ends and its elastic band, unless a member's note says otherwise. The other hybrids are single points on HSE06's path, and the other functionals on r²SCAN's. Each member has its own lowest route, so the partner atoms can differ, as well as what the series changes. A route has a start and an end. Each is this route's own local minimum, with the reactants or the products side by side, and their lowest form can lie well under it. A site alone was relaxed once from the clean stack's structure, with no search for lower forms. Against 10 measured activation energies of H₂'s reaction with dangling bonds and of the H's loss, with zero-point terms, HSE06 was 0.35 eV off on average (16% of their size). That missed our marks, but beat predicting no change between like cases. The others' mean misses were: HISS 0.36 eV (17%), r²SCAN 0.39 eV (18%). At the Si and Ge of a channel, its barriers counted from H₂ in the gas were on average 0.33 eV too low (21%), and its energies to free an H atom 0.48 eV too high (18%). Some of the measured barriers count from H₂ dissolved in the oxide, which could move that first error by 0.1 eV (6%) either way. Those are all in Si, SiGe, SiC or SiO₂, and no other material's, passivant's or step's energy was checked."], "members": [{"member": "at a depth of 0.2 Å (O176, which was bonded to two La and one Si)", "note": "In HSE06 and r²SCAN the step between the relaxed ends differs from its name, as Si213–H288 also forms. The two paths differ in whether O166–La245 changes, so some of the functionals' spread may come from that.", "HSE06": 0.66, "HISS": 0.77, "r²SCAN": 0.64, "r²SCAN+rVV10": 0.65, "RPBE": 0.54}, {"member": "at a depth of 1.0 Å (O231, which was bonded to two Hf and one Si)", "HSE06": 1.09, "HISS": 1.28, "r²SCAN": 1.09, "r²SCAN+rVV10": 1.08, "RPBE": 1.0}, {"member": "at a depth of 4.8 Å (O229, which was bonded to three Hf)", "note": "In r²SCAN another route's start, with the reactants placed otherwise, lies 0.14 eV under this one's, so the barrier from there is that much higher.", "HSE06": 2.37, "HISS": 2.55, "r²SCAN": 2.3, "r²SCAN+rVV10": 2.25, "RPBE": 2.14}], "agreement": {"margin": 0.05, "all methods": {"on_each_member's_sign": {"agree": 3, "disagree": 0}, "on_each_pair's_order": {"agree": 3, "disagree": 0}}, "HISS against HSE06": {"on_each_member's_sign": {"agree": 3, "disagree": 0}, "on_each_pair's_order": {"agree": 3, "disagree": 0}, "mean_difference": 0.16, "mean_absolute_difference_as_percent_of_the_mean_size": 11.7, "mean_absolute_difference_in_changes_between_members_as_percent_of_their_mean_size": 4.7}, "r²SCAN against HSE06": {"on_each_member's_sign": {"agree": 3, "disagree": 0}, "on_each_pair's_order": {"agree": 3, "disagree": 0}, "mean_difference": -0.03, "mean_absolute_difference_as_percent_of_the_mean_size": 2.2, "mean_absolute_difference_in_changes_between_members_as_percent_of_their_mean_size": 4.1}, "r²SCAN+rVV10 against HSE06": {"on_each_member's_sign": {"agree": 3, "disagree": 0}, "on_each_pair's_order": {"agree": 3, "disagree": 0}, "mean_difference": -0.0467, "mean_absolute_difference_as_percent_of_the_mean_size": 3.4, "mean_absolute_difference_in_changes_between_members_as_percent_of_their_mean_size": 6.4}, "RPBE against HSE06": {"on_each_member's_sign": {"agree": 3, "disagree": 0}, "on_each_pair's_order": {"agree": 3, "disagree": 0}, "mean_difference": -0.147, "mean_absolute_difference_as_percent_of_the_mean_size": 10.7, "mean_absolute_difference_in_changes_between_members_as_percent_of_their_mean_size": 8.2}}}, {"quantity": "the reaction energy, in eV", "methods_and_checks": ["Plane-wave PAW DFT, with waves that fade out about a cutoff of 510 eV and end at 561, the one k-point (¼, ¼, ¼) and 0.01 eV of Gaussian smearing. A learned potential proposed each route, and r²SCAN and HSE06 each relaxed its ends and its elastic band, unless a member's note says otherwise. The other hybrids are single points on HSE06's path, and the other functionals on r²SCAN's. Each member has its own lowest route, so the partner atoms can differ, as well as what the series changes. A route has a start and an end. Each is this route's own local minimum, with the reactants or the products side by side, and their lowest form can lie well under it. A site alone was relaxed once from the clean stack's structure, with no search for lower forms. Against 10 measured activation energies of H₂'s reaction with dangling bonds and of the H's loss, with zero-point terms, HSE06 was 0.35 eV off on average (16% of their size). That missed our marks, but beat predicting no change between like cases. The others' mean misses were: HISS 0.36 eV (17%), r²SCAN 0.39 eV (18%). At the Si and Ge of a channel, its barriers counted from H₂ in the gas were on average 0.33 eV too low (21%), and its energies to free an H atom 0.48 eV too high (18%). Some of the measured barriers count from H₂ dissolved in the oxide, which could move that first error by 0.1 eV (6%) either way. Those are all in Si, SiGe, SiC or SiO₂, and no other material's, passivant's or step's energy was checked."], "members": [{"member": "at a depth of 0.2 Å (O176, which was bonded to two La and one Si)", "note": "In HSE06 and r²SCAN the step between the relaxed ends differs from its name, as Si213–H288 also forms. The two paths differ in whether O166–La245 changes, so some of the functionals' spread may come from that.", "HSE06": -0.37, "HISS": -0.45, "r²SCAN": -0.38, "r²SCAN+rVV10": -0.38, "RPBE": -0.23}, {"member": "at a depth of 1.0 Å (O231, which was bonded to two Hf and one Si)", "HSE06": -0.59, "r²SCAN": -0.64, "r²SCAN+rVV10": -0.64, "RPBE": -0.52}, {"member": "at a depth of 4.8 Å (O229, which was bonded to three Hf)", "note": "In r²SCAN another route's start, with the reactants placed otherwise, lies 0.14 eV under this one's, so the barrier from there is that much higher.", "HSE06": -2.09, "HISS": -2.21, "r²SCAN": -2.09, "r²SCAN+rVV10": -2.05, "RPBE": -1.9}]}, {"quantity": "the top's height over the separated reactants, with the site neutral, any molecule in the gas and any carrier at the band edge of Si, in eV", "methods_and_checks": ["Plane-wave PAW DFT, with waves that fade out about a cutoff of 510 eV and end at 561, the one k-point (¼, ¼, ¼) and 0.01 eV of Gaussian smearing. A learned potential proposed each route, and r²SCAN and HSE06 each relaxed its ends and its elastic band, unless a member's note says otherwise. The other hybrids are single points on HSE06's path, and the other functionals on r²SCAN's. Each member has its own lowest route, so the partner atoms can differ, as well as what the series changes. A route has a start and an end. Each is this route's own local minimum, with the reactants or the products side by side, and their lowest form can lie well under it. A site alone was relaxed once from the clean stack's structure, with no search for lower forms. Against 10 measured activation energies of H₂'s reaction with dangling bonds and of the H's loss, with zero-point terms, HSE06 was 0.35 eV off on average (16% of their size). That missed our marks, but beat predicting no change between like cases. The others' mean misses were: HISS 0.36 eV (17%), r²SCAN 0.39 eV (18%). At the Si and Ge of a channel, its barriers counted from H₂ in the gas were on average 0.33 eV too low (21%), and its energies to free an H atom 0.48 eV too high (18%). Some of the measured barriers count from H₂ dissolved in the oxide, which could move that first error by 0.1 eV (6%) either way. Those are all in Si, SiGe, SiC or SiO₂, and no other material's, passivant's or step's energy was checked."], "members": [{"member": "at a depth of 0.2 Å (O176, which was bonded to two La and one Si)", "note": "In HSE06 and r²SCAN the step between the relaxed ends differs from its name, as Si213–H288 also forms. The two paths differ in whether O166–La245 changes, so some of the functionals' spread may come from that.", "HSE06": 0.98, "HISS": 0.96, "r²SCAN": 0.77, "r²SCAN+rVV10": 0.62, "RPBE": 1.26}, {"member": "at a depth of 1.0 Å (O231, which was bonded to two Hf and one Si)", "r²SCAN": 0.6}, {"member": "at a depth of 4.8 Å (O229, which was bonded to three Hf)", "note": "In r²SCAN another route's start, with the reactants placed otherwise, lies 0.14 eV under this one's, so the barrier from there is that much higher."}]}]}